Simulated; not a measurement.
{"formula": "TbPt2Si", "space_group": "Pnma", "property": "optical response and colour of a metal", "method": {"name": "r²SCAN", "program": "our DFT code", "known_error": "In our tests on 21 metals, its reflectance near 633 nm missed the measured one by 4 percentage points in the median, but by 19 to 28 in copper, TiN and AuAl₂, and in an earlier test by 38 in VN."}, "notes": ["The spectrum is that of independent particles, without local fields or spin–orbit coupling. The free electrons' damping isn't calculated, but taken as 0.1 eV. The transitions between bands are smeared by 0.1 eV, and their lifetimes, which would smooth peaks and dips, are left out.", "A reflectance is a flat surface's at normal incidence, and the colour is that of its mirror reflection in daylight. They and ε are means over polarisations. The film is free-standing and has that mean ε, and the sunlight is AM1.5G. The sphere is far smaller than the wavelength, and a value for a range is a mean over photon energy.", "The 4f electrons of Tb are held in the core, so every transition from or to them is missing.", "The lowest plasmon is taken as the first energy at which ε₁ rises through zero with an ε₂ under 2, or under 5 if that zero is sharp. The strongest peak of energy loss can lie far higher. Over 8 eV ε₁ often grazes zero, so the plasmon can be many eV wide, and another zero could have counted. Its energy hasn't been tested against measurement.", "The remaining notes are on the crystal's structure and ground state.", "Tb is calculated as trivalent, with its 4f electrons held in the core, so their moment and levels are left out. Its PAW file is pslibrary's, regenerated with an added f projector that was set by agreement with VASP.", "The ground state's values with spin–orbit coupling are our DFT code's without it, plus the changes that VASP finds in r²SCAN, since our DFT code can't add it with our PAW files that hold 4f electrons in the core."], "values": {"unscreened_plasma_energy_of_free_electrons_eV": 2.77, "least_unscreened_plasma_energy_over_polarisations_eV": 2.33, "polarisation_of_plasmon_and_onset": "along b", "lowest_plasmon_eV": 18.14, "interband_onset_eV": null, "reflectance_percent": {"450 nm": 48, "550 nm": 52, "633 nm": 51, "650 nm": 51}, "permittivity_at_633_nm": {"ε1": 6.7, "ε2": 21}, "interband_ε2": {"0.5 eV": 42, "0.75 eV": 29, "1 eV": 22, "1.25 eV": 22, "1.5 eV": 21, "2 eV": 21, "3 eV": 13, "5 eV": 8.4}, "colour_CIELAB": {"L*": 77, "a*": -2, "b*": 3, "C*": 4}, "sunlight_absorbed_by_an_opaque_piece_percent": 48, "daylight_through_a_10_nm_film_percent": 22, "width_of_hyperbolic_range_eV": 0.0, "absorption_of_a_small_sphere_in_water_um2_per_um3": {"400 to 700 nm": 14, "700 to 1350 nm": 5.0}, "mean_interband_ε2_from_800_to_2500_nm": 26}, "structure": {"cell": {"a": 7.32, "b": 6.916, "c": 5.531}, "sites": [["Tb", "4c", 0.0266, 0.25, 0.138], ["Pt", "8d", 0.1802, 0.051, 0.5907], ["Si", "4c", 0.378, 0.25, 0.862]], "relaxed_in": "r²SCAN", "starting_structure": "a calculated one from the Materials Project"}, "ground_state": {"method": "r²SCAN", "program": "our DFT code", "energy_above_hull_meV_per_atom": 0, "magnetic_order_without_4f_moments": "none"}, "notes_on_the_results": {"notes": ["The free electrons' plasma energy is 2.77 eV (2.3 along a, 3.1 along b and 2.9 along c). The plasmon is given for light polarised along b, where the crystal conducts best. That polarisation's ε₁ first rises through zero at 0.72 eV, but with an ε₂ of 33 that is too damped to count as a plasmon. The lowest zero that is sharp, or has little loss, is the plasmon at 18.14 eV.", "For light polarised along b, the ε₂ of the transitions between bands is already over 1 at 0.3 eV, the lowest energy that is looked at, so no onset is given. A clear window, in which it stays under 1 just above the plasmon, is looked for only where the plasmon lies under 5 eV.", "At 633 nm, by axis, ε is 12 + 21i along a, 6.1 + 16i along b and 1.7 + 26i along c. Depending on the polarisation, it reflects 49% along a, 46% along b and 57% along c, a contrast of 11 points.", "The absorption of a small sphere of it in water has no strong, clear peak between 0.5 and 5 eV, but rises to 45 μm² per μm³ by 5 eV. The sphere's plasmon needs ε₁ near −3.5 and a small ε₂.", "From 2.11 eV to 3.86 eV, ε₁ is negative for one polarisation and positive for another, and that is the widest of several such stretches. But to count as hyperbolic it has to be larger in size than ε₂ in both, and no such range is 0.05 eV wide. Within that stretch it comes nearest at 2.68 eV, where ε is 2.3 + 15i along a, 4.8 + 17i along b and −2.8 + 13i along c."]}, "run_times": {"this_property": ["Our DFT code, r²SCAN single point with independent-particle optics (16 atoms, 240 k-points, 143 empty bands): 40 min on 16 vCPUs (AMD EPYC)."]}}